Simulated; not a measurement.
{"series": "Guests put into the same voids of amorphous Ru₇₂B₂₈, in which only the guest changes", "guest": "Be", "host": "amorphous Ru₇₂B₂₈", "what": "One extra Be atom, put in turn into each cell's roomiest void and the roomiest that lies 4.5 Å or more from that, and the lowest way that was found out of the place in which it comes to rest. That can be the site of a host atom, which it has pushed away. These are single hops, often uphill or with neighbours moving too, and not a path across the film.", "method": "Plane-wave PAW DFT in our DFT code, in neutral cells at the host's own lattice, with a Gaussian smearing of 0.1 eV and no vibrational terms. r²SCAN relaxed the atoms to about 0.025 eV/Å, and ran climbing-image elastic bands to 0.06, at the one k-point (¼, ¼, ¼) and without the program's default test that a top has only one unstable direction. Its energies are single points with a search for lower electronic states, on a shifted 2×2×2 mesh, with a smooth cutoff centred on 510 eV, and are extrapolated to no smearing. PBEsol and RPBE have the same structures, scaled to the host's volume in that functional, with no relaxation or search of their own, so a very low barrier can come out negative. They start from r²SCAN's state, or for a foreign guest from V to Ni afresh, with a moment on it.", "search": "The learned potential PET-MAD-S 1.6 let the guest fall, up to six times, to any lower state that it found within 2 Å or behind a barrier under 0.3 eV. It then pulled it in up to 16 directions until it rested in a well 2 Å or more away, and relaxed up to six of those paths. r²SCAN ran up to four of the lowest. From r²SCAN's start, another learned potential then made bands to up to 32 points around the guest, and r²SCAN ran up to three of the lowest. Where r²SCAN met a lower start, both searches proposed again from there, for up to six rounds in all. r²SCAN's lowest band from the last start that moves the guest 1.8 Å or more is given, with any that ends in a well preferred.", "definitions": "The solution energy is the cell's with the guest, less the host's and that of an atom of the guest's element. Where the host relaxed to a lower state once the guest was taken out, that state is the reference (host_settled_by_eV). The barrier is the path's top over its start, and the top over the element is the sum of those two. Any settling of the glass along the path counts in its top and end. An element's reference is its crystal, relaxed in each functional: hexagonal close-packed Be. A rate is (kT/h) exp(−barrier/kT), with that prefactor assumed, for a guest that is already at the start. It ignores the hop back, and so is no rate of diffusion. Neighbours lie within 0.45 Å of the sum of the two covalent radii. Charges and volumes are Bader's, and are null where the program warned of unstable basins at or beside the guest, and for Be, whose charges proved erratic. Moments are Hirshfeld's, and in a host that is otherwise no magnet a small one on the cell alone may be an artefact. atoms_near lists those within 3.6 Å of the guest, by their x, y and z from it in Å. band is at the one k-point, and gives each image's distance of the guest from its start in Å, and its energy in eV. Of the other bands, an unfinished one was usually stopped as too high, so its top is no saddle, and one to no well ends under 0.05 eV below its top. band's_warnings are the program's own codes. estimated_change_at_a_relaxed_volume_eV comes from the pressures and the bulk modulus, and isn't included in any value.", "lab_check": "This missed its check. In 16 scored cases in Pd–Cu–Si and Fe–Ni–B glasses, the main method's mean barrier was on average 58% from the measured activation energy of diffusion (as tabulated by Faupel et al., Rev. Mod. Phys., 2003), and too low in all, where our mark was 25%. So these single hops' barriers and rates shouldn't be taken for those of long-range diffusion. Changes between guests in one glass were off by a mean of 0.84 eV, or 95% of their measured size, and 29 of the 45 over 0.3 eV had the right sign. No solution energy was checked.", "known_errors": "Sites differ, so in nitrides and carbides a case's mean solution energy has a standard error of about 0.24 eV (34% of its typical size), and its mean barrier one of 0.23 eV (18%). In other hosts those are 0.16 eV (26%) and 0.18 eV (16%). A missed path leaves a barrier too high, and a missed site leaves a solution energy too high and usually its barrier too low. A settling of the glass that no run exposed counts as binding, and leaves a solution energy too low. The later rounds of the search lowered the first round's top by over 0.1 eV in 161 of 791 voids. In 5% of hops the motion across the top is chiefly the host's, so the barrier of the guest's own step may differ. In 15 cases, a search twice as hard from another seed moved 90 solution energies by a mean of 0.24 eV (31% of their mean size): 22 down and 14 up by over 0.1 eV, and at worst by 2.0. It moved 88 barriers by a mean of 0.29 eV (22% of their mean size): 22 down and 24 up by over 0.1 eV, and at worst by 2.5. It moved those 15 cases' mean barriers by a mean of 0.16 eV (12% of their mean size). Going from the one k-point to the mesh moved 1309 barriers of voids and vacancies by a mean of 0.05 eV (5% of their mean size), and a 3×3×3 mesh then moved 16 voids' barriers by a mean of 0.02 eV (1% of their mean size). VASP's r²SCAN, on the same structures, differed from 23 barriers by a mean of 0.005 eV (0.5% of their mean size). The test of a top's order left 13 voids' barriers unchanged, 12 of them in metallic glasses. Three more, in trial cells of nitrides, gave no comparison, as the repeat found a lower start. No larger cell was tried.", "the_host": {"cells": "3 periodic cells with no surface, chosen from four or five for a low energy and no strong Bragg peak, though so small a cell can be partly ordered or demixed. Learned potentials quenched them from the melt (NEP89, under 1 GPa, at about 10, 40 and 600 K/ps). The learned PET-MAD-S 1.6 annealed each briefly and kept whichever of 270 or more local disturbances, swaps of unlike atoms among them, lowered it, and r²SCAN relaxed it to about zero stress. Such a glass can still settle further, and a deposited film can be more porous, less pure or crystalline.", "atoms_in_a_cell": {"B": 30, "Ru": 78}, "in_r²SCAN_without_spin": {"density_g_cm3": 10.73, "one_cell's_rough_bulk_modulus_GPa": 310, "states_at_the_Fermi_level_per_eV_and_atom": 0.76, "mean_Bader_charges_e": {"B": -0.12, "Ru": 0.05}}}, "over_the_voids": {"solution_energy_eV": {"count": 6, "mean": {"r²SCAN": -0.62, "PBEsol": -0.65, "RPBE": -0.59}, "r²SCAN's_range": [-1.14, 0.34], "r²SCAN's_standard_error": 0.23, "methods'_agreement_beyond_0.05_eV": {"on_each_member's_sign": {"agree": 6, "disagree": 0}, "on_each_pair's_order": {"agree": 14, "disagree": 1}}}, "barrier_eV": {"count": 6, "mean": {"r²SCAN": 1.25, "PBEsol": 1.35, "RPBE": 1.16}, "r²SCAN's_range": [0.61, 1.82], "r²SCAN's_standard_error": 0.18, "methods'_agreement_beyond_0.05_eV": {"on_each_member's_sign": {"agree": 6, "disagree": 0}, "on_each_pair's_order": {"agree": 14, "disagree": 0, "too_close_to_tell": 1}}}, "top_over_the_element_eV": {"count": 6, "mean": {"r²SCAN": 0.63, "PBEsol": 0.7, "RPBE": 0.57}, "r²SCAN's_range": [0.17, 0.95], "r²SCAN's_standard_error": 0.1, "methods'_agreement_beyond_0.05_eV": {"on_each_member's_sign": {"agree": 6, "disagree": 0}, "on_each_pair's_order": {"agree": 9, "disagree": 1, "too_close_to_tell": 5}}}}, "voids": [{"cell": 1, "solution_energy_eV": {"r²SCAN": -0.92, "PBEsol": -0.86, "RPBE": -0.85}, "barrier_eV": {"r²SCAN": 1.63, "PBEsol": 1.66, "RPBE": 1.49}, "top_over_the_element_eV": {"r²SCAN": 0.71, "PBEsol": 0.8, "RPBE": 0.63}, "end_over_start_eV": {"r²SCAN": 1.22, "PBEsol": 1.26, "RPBE": 1.13}, "log10_of_the_hop's_rate_per_s": {"100 °C": {"r²SCAN": -9.2, "PBEsol": -9.5, "RPBE": -7.2, "spread": 2.3}, "400 °C": {"r²SCAN": 0.9, "PBEsol": 0.7, "RPBE": 2.0, "spread": 1.3}}, "in_r²SCAN": {"start's_distance_from_the_void_Å": 0.2, "at_the_start": {"neighbours": {"B": {"count": 1, "shortest_Å": 2.07, "mean_Å": 2.07}, "Ru": {"count": 8, "shortest_Å": 2.18, "mean_Å": 2.35}}, "charge_e": null, "moment_μB": 0.0, "atoms_near": "B 1.81 0.02 1.00; Ru 1.58 -0.58 -1.38; Ru -0.08 0.71 2.08; Ru -2.17 -0.49 0.29; Ru -0.75 1.00 -1.91; Ru 0.64 -2.01 1.06; Ru 1.44 1.87 -0.10; Ru -0.73 -1.87 -1.47; Ru -1.72 2.01 0.52; B -2.31 -0.53 -1.93; B -2.16 0.19 2.38; B 0.53 -0.21 -3.17; B 2.89 1.36 -1.55"}, "host_atoms_displaced_over_1_Å_at_the_start": {}, "rise_in_the_cell's_pressure_on_insertion_GPa": 1.5, "estimated_change_at_a_relaxed_volume_eV": {"solution_energy": -0.03, "barrier": -0.04}, "at_the_top": {"neighbours": {"Ru": {"count": 6, "shortest_Å": 2.15, "mean_Å": 2.37}}, "charge_e": null, "moment_μB": 0.0, "atoms_near": "Ru -1.37 -0.87 -1.42; Ru 1.77 0.65 1.07; Ru -1.68 0.72 1.47; Ru -0.07 2.37 0.04; Ru 1.53 -1.84 -0.21; B 1.87 1.31 -1.04; B 0.57 -1.23 -2.24; Ru 0.28 1.22 -2.46; Ru 0.11 -0.50 2.86; Ru -1.98 -1.83 1.19; B 1.95 -1.27 1.93; B 3.09 0.12 -0.45; Ru -2.18 1.70 -1.56; B -2.19 2.56 0.50; Ru -0.56 -3.36 -0.35; Ru 0.30 2.18 2.66; B -1.57 0.29 -3.12; Ru 2.54 -0.30 -2.46"}, "moving_most_across_the_top": "the guest", "at_the_end": {"neighbours": {"B": {"count": 3, "shortest_Å": 1.87, "mean_Å": 1.93}, "Ru": {"count": 5, "shortest_Å": 2.08, "mean_Å": 2.19}}, "charge_e": null, "moment_μB": 0.0}, "jump_Å": 2.68, "neighbours_left_behind": 6, "other_atoms_that_moved_over_1_Å": [], "band": [[0.0, 0.0], [0.1, 0.34], [0.2, 0.59], [0.8, 1.15], [1.0, 1.25], [1.7, 1.51], [2.4, 1.31], [2.5, 1.29], [2.6, 1.37], [2.6, 1.32], [2.7, 1.23]], "other_bands'_tops_eV": ["1.51", "1.57", "1.68", "1.68 (unfinished)", "2.04 (unfinished)"], "moved_with_spin": false, "rise_in_the_cell's_pressure_from_start_to_top_GPa": 0.85}}, {"cell": 1, "solution_energy_eV": {"r²SCAN": -0.69, "PBEsol": -0.66, "RPBE": -0.63}, "barrier_eV": {"r²SCAN": 1.29, "PBEsol": 1.39, "RPBE": 1.21}, "top_over_the_element_eV": {"r²SCAN": 0.59, "PBEsol": 0.73, "RPBE": 0.59}, "end_over_start_eV": {"r²SCAN": 0.98, "PBEsol": 1.09, "RPBE": 0.93}, "log10_of_the_hop's_rate_per_s": {"100 °C": {"r²SCAN": -4.5, "PBEsol": -5.9, "RPBE": -3.5, "spread": 2.4}, "400 °C": {"r²SCAN": 3.5, "PBEsol": 2.7, "RPBE": 4.1, "spread": 1.4}}, "in_r²SCAN": {"start's_distance_from_the_void_Å": 0.2, "at_the_start": {"neighbours": {"Ru": {"count": 7, "shortest_Å": 2.17, "mean_Å": 2.3}}, "charge_e": null, "moment_μB": 0.0}, "host_atoms_displaced_over_1_Å_at_the_start": {}, "rise_in_the_cell's_pressure_on_insertion_GPa": 1.61, "estimated_change_at_a_relaxed_volume_eV": {"solution_energy": -0.03, "barrier": -0.05}, "at_the_top": {"neighbours": {"B": {"count": 1, "shortest_Å": 2.07, "mean_Å": 2.07}, "Ru": {"count": 6, "shortest_Å": 2.1, "mean_Å": 2.31}}, "charge_e": null, "moment_μB": 0.0, "atoms_near": "B -1.21 0.39 -1.64; Ru 0.50 -1.64 -1.21; Ru 0.35 1.79 1.13; Ru -2.12 0.33 0.33; Ru 1.73 -0.61 1.36; Ru 0.86 0.87 -2.10; B 2.24 1.02 0.04; Ru -0.75 -0.24 2.63; B 1.28 2.46 -0.70; Ru -1.17 2.53 -0.97; Ru -2.12 -1.60 -1.68; Ru 3.03 -0.71 -1.09; B -0.85 -3.22 -0.88; Ru 0.71 -3.26 1.03; B -0.91 1.88 2.81; B 2.07 -2.76 -0.66"}, "moving_most_across_the_top": "the guest", "at_the_end": {"neighbours": {"B": {"count": 3, "shortest_Å": 2.03, "mean_Å": 2.1}, "Ru": {"count": 6, "shortest_Å": 2.1, "mean_Å": 2.27}}, "charge_e": null, "moment_μB": 0.0}, "jump_Å": 2.66, "neighbours_left_behind": 4, "other_atoms_that_moved_over_1_Å": [], "band": [[0.0, 0.0], [0.2, 0.16], [0.8, 0.75], [1.5, 1.12], [2.0, 1.3], [2.4, 1.13], [2.7, 0.99]], "other_bands'_tops_eV": ["1.30", "1.68 (unfinished)", "1.69 (unfinished)", "1.69 (unfinished)", "1.85 (unfinished)"], "moved_with_spin": false, "rise_in_the_cell's_pressure_from_start_to_top_GPa": 0.91}}, {"cell": 2, "solution_energy_eV": {"r²SCAN": -0.23, "PBEsol": -0.24, "RPBE": -0.21}, "barrier_eV": {"r²SCAN": 0.89, "PBEsol": 0.91, "RPBE": 0.78}, "top_over_the_element_eV": {"r²SCAN": 0.66, "PBEsol": 0.67, "RPBE": 0.57}, "end_over_start_eV": {"r²SCAN": -0.08, "PBEsol": -0.1, "RPBE": -0.14}, "log10_of_the_hop's_rate_per_s": {"100 °C": {"r²SCAN": 0.8, "PBEsol": 0.6, "RPBE": 2.4, "spread": 1.8}, "400 °C": {"r²SCAN": 6.5, "PBEsol": 6.3, "RPBE": 7.3, "spread": 1.0}}, "in_r²SCAN": {"start's_distance_from_the_void_Å": 0.3, "at_the_start": {"neighbours": {"B": {"count": 2, "shortest_Å": 1.98, "mean_Å": 2.01}, "Ru": {"count": 7, "shortest_Å": 2.17, "mean_Å": 2.3}}, "charge_e": null, "moment_μB": 0.0, "atoms_near": "B 0.05 -1.75 0.92; B 1.42 0.27 -1.44; Ru -0.63 0.31 -2.06; Ru 2.03 -0.63 0.51; Ru -1.38 1.61 0.56; Ru -2.09 -1.02 -0.09; Ru -0.06 -0.20 2.35; Ru 0.15 -2.14 -1.14; Ru 1.37 2.02 0.20; B 0.08 2.55 1.84; B -1.82 -1.89 2.08; Ru -2.70 0.03 2.20; Ru 2.24 1.09 2.58"}, "host_atoms_displaced_over_1_Å_at_the_start": {}, "rise_in_the_cell's_pressure_on_insertion_GPa": 1.52, "estimated_change_at_a_relaxed_volume_eV": {"solution_energy": -0.03, "barrier": -0.03}, "at_the_top": {"neighbours": {"B": {"count": 1, "shortest_Å": 2.05, "mean_Å": 2.05}, "Ru": {"count": 6, "shortest_Å": 2.08, "mean_Å": 2.32}}, "charge_e": null, "moment_μB": 0.0}, "moving_most_across_the_top": "the guest", "at_the_end": {"neighbours": {"B": {"count": 1, "shortest_Å": 1.98, "mean_Å": 1.98}, "Ru": {"count": 8, "shortest_Å": 2.26, "mean_Å": 2.48}}, "charge_e": null, "moment_μB": 0.0}, "jump_Å": 3.05, "neighbours_left_behind": 6, "other_atoms_that_moved_over_1_Å": ["B 1.9"], "band": [[0.0, 0.0], [0.1, 0.23], [0.2, 0.56], [0.6, 0.71], [1.1, 0.79], [1.9, 0.87], [2.5, 0.77], [2.8, 0.32], [3.1, 0.04], [3.1, 0.05], [3.0, -0.11]], "other_bands'_tops_eV": ["0.93", "0.93", "0.93", "1.34", "1.05 (unfinished)"], "moved_with_spin": false, "rise_in_the_cell's_pressure_from_start_to_top_GPa": 0.63}}, {"cell": 2, "solution_energy_eV": {"r²SCAN": 0.34, "PBEsol": 0.34, "RPBE": 0.31}, "barrier_eV": {"r²SCAN": 0.61, "PBEsol": 0.7, "RPBE": 0.59}, "top_over_the_element_eV": {"r²SCAN": 0.95, "PBEsol": 1.04, "RPBE": 0.91}, "end_over_start_eV": {"r²SCAN": -0.31, "PBEsol": -0.14, "RPBE": -0.24}, "log10_of_the_hop's_rate_per_s": {"100 °C": {"r²SCAN": 4.6, "PBEsol": 3.4, "RPBE": 4.9, "spread": 1.5}, "400 °C": {"r²SCAN": 8.6, "PBEsol": 7.9, "RPBE": 8.7, "spread": 0.8}}, "in_r²SCAN": {"start's_distance_from_the_void_Å": 0.2, "at_the_start": {"neighbours": {"B": {"count": 1, "shortest_Å": 2.05, "mean_Å": 2.05}, "Ru": {"count": 7, "shortest_Å": 2.11, "mean_Å": 2.25}}, "charge_e": null, "moment_μB": 0.0, "atoms_near": "B -1.24 0.46 1.57; Ru 0.21 -1.45 1.52; Ru -0.88 -1.67 -1.06; Ru 0.46 0.70 -2.01; Ru 2.04 0.52 0.63; Ru -1.99 0.78 -0.61; Ru 0.00 2.12 0.70; B -1.97 -0.98 0.72; Ru 1.83 -1.63 -0.89; Ru 0.67 0.70 2.96; B 0.77 -1.55 -2.70; B 2.51 1.20 -1.71; Ru -1.04 3.02 -1.57"}, "host_atoms_displaced_over_1_Å_at_the_start": {}, "rise_in_the_cell's_pressure_on_insertion_GPa": 1.68, "estimated_change_at_a_relaxed_volume_eV": {"solution_energy": -0.03, "barrier": -0.05}, "at_the_top": {"neighbours": {"B": {"count": 1, "shortest_Å": 2.06, "mean_Å": 2.06}, "Ru": {"count": 6, "shortest_Å": 2.13, "mean_Å": 2.36}}, "charge_e": null, "moment_μB": 0.0, "atoms_near": "B 2.05 -0.20 0.00; Ru -1.45 -0.72 1.38; Ru 1.13 1.79 -0.43; Ru 1.07 -0.91 -1.83; Ru -1.74 -0.76 -1.47; Ru 1.25 -0.61 2.00; B -2.25 1.28 0.92; Ru -0.39 1.51 2.27; B 0.19 -2.81 -0.86; Ru -0.66 1.41 -2.54; Ru -1.04 2.90 0.02; Ru 1.92 -2.43 0.19; B -3.20 -0.16 0.26; Ru -0.74 -3.08 1.16; B -0.41 -0.66 -3.28; B -1.60 -2.87 -0.86; Ru -2.89 1.60 -1.17; B 1.49 2.07 -2.53"}, "moving_most_across_the_top": "the guest", "at_the_end": {"neighbours": {"B": {"count": 2, "shortest_Å": 1.92, "mean_Å": 1.94}, "Ru": {"count": 6, "shortest_Å": 2.23, "mean_Å": 2.34}}, "charge_e": null, "moment_μB": 0.0}, "jump_Å": 3.22, "neighbours_left_behind": 5, "other_atoms_that_moved_over_1_Å": ["B 1.4"], "band": [[0.0, 0.0], [0.3, 0.21], [0.6, 0.38], [1.4, 0.55], [2.1, 0.23], [2.4, -0.36], [2.4, -0.38], [2.5, -0.06], [2.7, -0.06], [2.9, -0.21], [3.2, -0.43]], "other_bands'_tops_eV": ["0.61", "0.72", "0.78", "1.04 (unfinished)", "0.74 (unfinished)"], "moved_with_spin": false, "rise_in_the_cell's_pressure_from_start_to_top_GPa": 0.91}}, {"cell": 3, "solution_energy_eV": {"PBEsol": -1.3, "RPBE": -1.1}, "barrier_eV": {"r²SCAN": 1.25, "PBEsol": 1.41, "RPBE": 1.2}, "top_over_the_element_eV": {"r²SCAN": 0.17, "PBEsol": 0.11, "RPBE": 0.09}, "end_over_start_eV": {"r²SCAN": 1.07, "PBEsol": 1.4, "RPBE": 1.02}, "log10_of_the_hop's_rate_per_s": {"100 °C": {"r²SCAN": -4.0, "PBEsol": -6.1, "RPBE": -3.3, "spread": 2.8}, "400 °C": {"r²SCAN": 3.8, "PBEsol": 2.6, "RPBE": 4.2, "spread": 1.6}}, "in_r²SCAN": {"start's_distance_from_the_void_Å": 0.2, "at_the_start": {"neighbours": {"B": {"count": 3, "shortest_Å": 1.94, "mean_Å": 2.05}, "Ru": {"count": 8, "shortest_Å": 2.29, "mean_Å": 2.51}}, "charge_e": null, "moment_μB": 0.0, "atoms_near": "B -1.39 -1.35 0.03; B 1.24 1.66 0.29; B -0.57 1.99 0.50; Ru 1.86 -0.15 1.32; Ru 0.19 1.70 -1.64; Ru -0.09 -1.67 -1.78; Ru -2.09 0.53 1.14; Ru -1.97 0.18 -1.60; Ru 2.10 -0.15 -1.47; Ru 0.30 -2.49 0.66; Ru -0.31 -0.90 2.64; Ru 0.44 1.75 2.43; B 1.72 -2.58 -1.33; Ru -2.27 2.56 -0.77"}, "host_atoms_displaced_over_1_Å_at_the_start": {}, "rise_in_the_cell's_pressure_on_insertion_GPa": 0.74, "estimated_change_at_a_relaxed_volume_eV": {"solution_energy": -0.01, "barrier": -0.02}, "at_the_top": {"neighbours": {"B": {"count": 1, "shortest_Å": 1.96, "mean_Å": 1.96}, "Ru": {"count": 7, "shortest_Å": 2.18, "mean_Å": 2.47}}, "charge_e": null, "moment_μB": 0.0, "atoms_near": "B -0.36 1.70 0.91; Ru 1.25 -0.77 -1.61; Ru 0.27 -0.11 2.17; Ru -1.64 -1.34 -1.05; Ru -1.36 1.66 -1.03; B 1.73 1.42 -0.84; Ru 2.51 0.13 0.60; B 0.20 -2.51 -0.95; Ru -1.18 -2.18 1.24; Ru 1.44 -2.23 0.86; B -2.81 -0.91 0.73; B -2.05 2.15 1.06; Ru 0.70 1.63 -2.77; Ru 1.41 2.42 1.91; Ru 0.77 3.26 -0.60; Ru -1.23 -0.17 -3.22"}, "moving_most_across_the_top": "B, 4.6 Å from the guest", "at_the_end": {"neighbours": {"B": {"count": 2, "shortest_Å": 1.89, "mean_Å": 1.9}, "Ru": {"count": 7, "shortest_Å": 2.26, "mean_Å": 2.38}}, "charge_e": null, "moment_μB": 0.0}, "jump_Å": 2.27, "neighbours_left_behind": 6, "other_atoms_that_moved_over_1_Å": ["Ru 1.5", "Ru 1.0"], "band": [[0.0, 0.0], [0.2, 0.33], [1.0, 1.0], [1.4, 0.96], [1.5, 0.98], [1.6], [1.9, 0.75], [2.2, 0.78], [2.3, 0.77]], "band's_warnings": ["neb_end_point"], "other_bands'_tops_eV": ["1.49", "1.76 (unfinished)", "1.80 (unfinished)", "1.89 (unfinished)", "1.92 (unfinished)"], "moved_with_spin": false, "rise_in_the_cell's_pressure_from_start_to_top_GPa": 0.66}}, {"cell": 3, "solution_energy_eV": {"r²SCAN": -1.14, "PBEsol": -1.18, "RPBE": -1.05}, "barrier_eV": {"r²SCAN": 1.82, "PBEsol": 2.03, "RPBE": 1.69}, "top_over_the_element_eV": {"r²SCAN": 0.68, "PBEsol": 0.85, "RPBE": 0.64}, "end_over_start_eV": {"r²SCAN": 1.29, "PBEsol": 1.31, "RPBE": 1.14}, "log10_of_the_hop's_rate_per_s": {"100 °C": {"r²SCAN": -11.6, "PBEsol": -14.5, "RPBE": -9.9, "spread": 4.6}, "400 °C": {"r²SCAN": -0.4, "PBEsol": -2.0, "RPBE": 0.5, "spread": 2.5}}, "in_r²SCAN": {"start's_distance_from_the_void_Å": 0.2, "at_the_start": {"neighbours": {"B": {"count": 1, "shortest_Å": 2.21, "mean_Å": 2.21}, "Ru": {"count": 8, "shortest_Å": 2.23, "mean_Å": 2.36}}, "charge_e": null, "moment_μB": 0.0, "atoms_near": "B -1.88 -1.09 0.40; Ru -1.86 1.09 0.57; Ru -1.32 -0.73 -1.72; Ru 1.98 -0.43 1.07; Ru 0.13 -2.31 0.13; Ru 1.35 -0.81 -1.80; Ru 1.20 1.95 -0.69; Ru 0.50 1.48 1.94; Ru -0.68 -0.93 2.23; B -0.35 2.83 0.61; Ru -0.07 1.26 -2.90; B 1.05 -2.29 2.02; B -0.17 -2.40 -2.36; Ru -1.43 2.85 -1.33; B 2.23 1.12 -2.50"}, "host_atoms_displaced_over_1_Å_at_the_start": {}, "rise_in_the_cell's_pressure_on_insertion_GPa": 1.19, "estimated_change_at_a_relaxed_volume_eV": {"solution_energy": -0.02, "barrier": -0.08}, "at_the_top": {"neighbours": {"B": {"count": 1, "shortest_Å": 2.0, "mean_Å": 2.0}, "Ru": {"count": 7, "shortest_Å": 2.19, "mean_Å": 2.42}}, "charge_e": null, "moment_μB": 0.0, "atoms_near": "B -1.97 -0.08 0.37; Ru 0.13 -0.37 -2.16; Ru -0.58 1.98 0.84; Ru 1.52 -1.64 0.07; Ru 0.67 -0.10 2.21; Ru -0.82 -2.17 1.04; Ru -1.76 1.33 -1.40; Ru -2.09 -1.48 -1.24; Ru -1.92 -0.11 2.49; Ru 2.68 -0.16 -1.84; Ru 3.17 0.30 1.10; B 2.32 -1.55 1.97; Ru 1.78 2.23 1.97; Ru 0.00 -3.21 -1.35; B 1.34 -1.96 -2.56"}, "moving_most_across_the_top": "the guest", "at_the_end": {"neighbours": {"B": {"count": 1, "shortest_Å": 2.11, "mean_Å": 2.11}, "Ru": {"count": 9, "shortest_Å": 2.23, "mean_Å": 2.45}}, "charge_e": null, "moment_μB": 0.0}, "jump_Å": 2.38, "neighbours_left_behind": 4, "other_atoms_that_moved_over_1_Å": ["B 2.4", "Ru 1.5"], "band": [[0.0, 0.0], [0.0, 0.05], [0.1, 0.26], [0.2, 0.52], [0.6, 0.89], [1.6, 1.68], [2.1, 1.56], [2.2, 1.57], [2.4, 1.49], [2.4, 1.35], [2.4, 1.25]], "other_bands'_tops_eV": ["1.88", "1.84 (unfinished)", "1.94 (unfinished)", "2.18 (unfinished)", "2.58 (unfinished)"], "moved_with_spin": false, "rise_in_the_cell's_pressure_from_start_to_top_GPa": 1.48}}], "run_times": ["a search for paths on the learned potential PET-MAD-S 1.6 (109 atoms): 2,349 s on 16 vCPUs (Intel Xeon).", "r²SCAN relaxations and elastic bands in our DFT code, for a guest in a void, 12 runs (109 atoms): 57 to 160 s each on one H100.", "searches for saddles and their ends with a learned potential, and not DFT, 6 runs (109 atoms): 92 to 255 s each on one shared H100.", "searches for lower electronic states, and single points in r²SCAN, PBEsol and RPBE, in our DFT code, 8 runs (108 to 109 atoms): 31 to 103 s each on one H100.", "r²SCAN relaxation of an element's crystal in our DFT code (2 atoms): 7 s on 8 vCPUs (AMD EPYC).", "PBEsol relaxation of an element's crystal in our DFT code (2 atoms): 6 s on 8 vCPUs (AMD EPYC).", "RPBE relaxation of an element's crystal in our DFT code (2 atoms): 6 s on 8 vCPUs (AMD EPYC).", "searches for lower electronic states, and single points in r²SCAN, PBEsol and RPBE, in our DFT code, 2 runs (108 atoms): 33 to 41 s each on one H200."]}